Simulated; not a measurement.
{"formula": "Ca3Si2P4", "space_group": "P2_1/c", "property": "effective masses", "method": {"name": "r²SCAN without spin–orbit coupling or phonons, as the bare bands' conductivity masses, averaged over each edge's carriers at 300 K", "program": "The DFT code and BoltzTraP2 26.3.1", "known_error": "In our tests against HSE06 with spin–orbit coupling, r²SCAN's mean masses were 8% off for the electrons of 12 semiconductors and 13% off for the holes of nine, which were mostly too light."}, "notes": ["A carrier's mass is the harmonic mean over directions.", "The distance to the next band is the least at one k-point, among the states within 0.1 eV of the edge.", "Coordinates of k are in the reciprocal axes of the conventional cell.", "The remaining notes are on the crystal's structure and ground state.", "The gap in r²SCAN is typically 20 to 30% too narrow, by our tests."], "values": {"electron_mass_mₑ": 0.56, "electron_masses_by_direction_mₑ": {"at 7° from the normal to the bc plane": 0.35, "at 7° from c": 0.6, "along b": 1.1}, "electron_density_of_states_mass_mₑ": 1.5, "effective_density_of_conduction_states_at_300_K_per_cm3": 4.4e+19, "conduction_bottom_at": "zone-boundary point k = (0.5, 0, −0.5)", "distance_to_the_next_conduction_band_eV": 0.0, "hole_mass_mₑ": 0.75, "hole_masses_by_direction_mₑ": {"along b": 0.57, "at 23° from the normal to the bc plane": 0.69, "at 23° from c": 1.3}, "hole_density_of_states_mass_mₑ": 0.83, "effective_density_of_valence_states_at_300_K_per_cm3": 1.9e+19, "valence_top_at": "Γ", "distance_to_the_next_valence_band_eV": 0.18}, "structure": {"cell": {"a": 7.092, "b": 17.241, "c": 6.931, "beta": 111.77}, "sites": [["Ca", "4e", 0.2168, 0.1837, 0.012], ["Ca", "4e", 0.256, 0.0623, 0.5117], ["Ca", "4e", 0.2613, 0.5581, 0.5046], ["Si", "4e", 0.212, 0.6282, 0.0287], ["Si", "4e", 0.316, 0.7416, 0.9145], ["P", "4e", 0.0102, 0.5615, 0.7563], ["P", "4e", 0.0453, 0.686, 0.2216], ["P", "4e", 0.4927, 0.5681, 0.2389], ["P", "4e", 0.4992, 0.6994, 0.7234]], "relaxed_in": "r²SCAN", "starting_structure": "a calculated one from the Materials Project"}, "ground_state": {"method": "r²SCAN", "program": "dft", "energy_above_hull_meV_per_atom": 0, "magnetic_order": "none"}, "notes_on_the_results": {"notes": ["The conduction band comes within 0.02 eV of its bottom at Γ too.", "Two bands meet at the conduction bottom."]}, "run_times": {"this_property": ["r²SCAN single point with band energies, 6 runs (36 atoms, 12 k-points): from 20 s (bands at 30 k-points) to 82 s (bands at 257 k-points) on 16 vCPUs (AMD EPYC), summing to 5.9 min.", "r²SCAN single point with band energies (36 atoms, 12 k-points, bands at 1 k-point): 16 s on 4 vCPUs (AMD EPYC).", "BoltzTraP2, band interpolation and Boltzmann transport (36 atoms, 8 bands, 663 irreducible k-points): 15 s on 4 vCPUs (AMD EPYC).", "Together these used 96 vCPU-minutes."]}}